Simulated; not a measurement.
{"formula": "Pr4NS3Cl3", "space_group": "P6_3mc", "property": "surface energy and band edges", "of": {"face": "(2 1 -3 0)", "termination": "Cl (out of SCl), with SCl (out of PrNSCl) at 0.41 Å, half a plane of Pr at 0.87 Å, half a plane of Pr at 1.49 Å, SCl at 1.86 Å, half a plane of Pr at 2.08 Å, PrN (out of PrNSCl) at 2.49 Å, S (out of SCl) at 2.91 Å and SCl at 3.09 Å beneath it as cut"}, "method": {"name": "r²SCAN on a slab, with HSE06 for the band edges that are marked so", "program": "our DFT code", "known_error": "In our tests on ten faces, ionisation energies were on average 0.4 eV off in HSE06 and 0.8 in r²SCAN, and up to 1.1 and 1.7 too low (MgO), and seven faces' affinities 0.3 and 0.4 eV off on average, and up to 0.9 and 1.2; the surface energy is untested."}, "notes": ["The band edges are the crystal's own, and leave out the face's states in the gap.", "The cut isn't flat, but goes round some atoms.", "The cut breaks 6.9 Pr–Cl (2.98 Å) and 6.9 Pr–S (3.24 Å) bonds per nm², for the two new faces together.", "The band edges leave out the 4f levels of Pr, which may really lie in the gap and set the ionisation energy or the affinity.", "The slab is bare and stoichiometric. A learned potential (PET-OMat) chose its cut and starting positions, from which r²SCAN relaxed it, with its middle held. A reconstruction may have been missed.", "The remaining notes are on the crystal's structure and ground state.", "Pr is calculated as trivalent, with its 4f electrons held in the core, so their moment and levels are left out. Its PAW file is pslibrary's, regenerated with an added f projector that was set by agreement with VASP.", "The gap in r²SCAN is usually too narrow, but the 4f levels that are left out, above all Pr's and Tb's, can really lie inside a wide gap, and make the real one narrower still."], "structure": {"cell": {"a": 9.407, "c": 6.938}, "sites": [["Pr", "2b", "1/3", "2/3", 0], ["Pr", "6c", 0.2014, 0.7986, 0.4639], ["N", "2b", "1/3", "2/3", 0.3438], ["S", "6c", 0.4682, 0.5318, 0.743], ["Cl", "6c", 0.1312, 0.8688, 0.0729]], "relaxed_in": "r²SCAN", "starting_structure": "a measured one from the Crystallography Open Database", "slab": {"atoms": 132, "thickness_A": 18.5, "surface_cell": {"a": 6.94, "b": 24.89, "gamma": 90.0}}}, "values": {"surface_energy_J_per_m2": 0.38, "ionisation_energy_eV": 6.05, "electron_affinity_eV": 2.62, "ionisation_energy_hse06_eV": 6.42, "electron_affinity_hse06_eV": 2.42, "gap_at_face_eV": 3.3, "empty_surface_states_below_conduction_bottom_eV": 0.12, "tensile_surface_stress_averaged_over_directions_N_per_m": 0.3, "outer_atoms_move_out_from_slab_middle_A": {"Cl": -0.07}}, "ground_state": {"method": "r²SCAN", "program": "our DFT code", "energy_above_hull_meV_per_atom": 0, "magnetic_order_without_4f_moments": "none"}, "run_times": {"this_property": ["The learned potential PET-OMat, first guess at the structure, which DFT may not use (22 atoms): 10 s on 4 vCPUs (AMD EPYC).", "The learned potential PET-OMat, screening and relaxations of candidate slabs, 3 runs (at most 128 atoms): from 1.7 min (1 face) to 4.6 min (12 faces) on 16 vCPUs (AMD EPYC), summing to 8.2 min.", "Our DFT code, r²SCAN relaxation in a fixed cell, 6 runs (cell with vacuum): from 29 s (44 atoms, 6 k-points, 5 steps) to 2.2 min (132 atoms, 3 k-points, 6 steps) on 16 vCPUs, summing to 7.5 min.", "Our DFT code, r²SCAN single point, 7 runs (cell with vacuum): from 23 s (44 atoms, 9 k-points) to 2.1 min (110 atoms, 6 k-points) on 16 vCPUs, summing to 6.3 min.", "Our DFT code, r²SCAN single point, 5 runs: from 19 s (22 atoms, 3×3×3 k-mesh) to 63 s (66 atoms, 2 k-points, cell with vacuum) on 4 vCPUs (Intel Xeon), summing to 3.0 min.", "Our DFT code, r²SCAN single point with band energies, 3 runs (cell with vacuum): from 73 s (66 atoms, 9 k-points, bands at 14 k-points) to 3.1 min (132 atoms, 3 k-points, bands at 10 k-points) on 16 vCPUs (AMD EPYC), summing to 7.2 min.", "Our DFT code, r²SCAN single point with band energies, 2 runs (22 atoms, bands at 1 k-point): 20 s (12 k-points) and 25 s (3×3×3 k-mesh) on 4 vCPUs (Intel Xeon).", "Our DFT code, HSE06 single point with band energies (22 atoms, 12 k-points, bands at 6 k-points): 3.7 min on 16 vCPUs (AMD EPYC).", "Our DFT code, HSE06 single point, 2 runs (cell with vacuum): 11 min (44 atoms, 4 k-points) and 19 min (66 atoms, 2 k-points) on 16 vCPUs (AMD EPYC).", "Our DFT code, HSE06 single point (88 atoms, 2 k-points, cell with vacuum): 17 min on 32 vCPUs (AMD EPYC).", "Together these used 26 vCPU-hours.", "These runs were for 3 cuts of its faces together."]}}